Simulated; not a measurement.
{"formula": "MgHf8", "space_group": "I4/mmm", "property": "optical response and colour of a metal", "method": {"name": "r²SCAN", "program": "dft", "known_error": "In our tests on 21 metals, its reflectance near 633 nm missed the measured one by 4 percentage points in the median, but by 19 to 28 in copper, TiN and AuAl₂, and in an earlier test by 38 in VN."}, "notes": ["The spectrum is that of independent particles, without local fields or spin–orbit coupling. The free electrons' damping isn't calculated, but taken as 0.1 eV. The transitions between bands are smeared by 0.1 eV, and their lifetimes, which would smooth peaks and dips, are left out.", "A reflectance is a flat surface's at normal incidence, and the colour is that of its mirror reflection in daylight. They and ε are means over polarisations. The film is free-standing and has that mean ε, and the sunlight is AM1.5G. The sphere is far smaller than the wavelength, and a value for a range is a mean over photon energy.", "The lowest plasmon is taken as the first energy at which ε₁ rises through zero with an ε₂ under 2, or under 5 if that zero is sharp. The strongest peak of energy loss can lie far higher. Over 8 eV ε₁ often grazes zero, so the plasmon can be many eV wide, and another zero could have counted. Its energy hasn't been tested against measurement."], "values": {"unscreened_plasma_energy_of_free_electrons_eV": 2.67, "least_unscreened_plasma_energy_over_polarisations_eV": 2.35, "polarisation_of_plasmon_and_onset": "across c", "lowest_plasmon_eV": 16.5, "interband_onset_eV": null, "reflectance_percent": {"450 nm": 52, "550 nm": 54, "633 nm": 59, "650 nm": 59}, "permittivity_at_633_nm": {"ε1": -4.7, "ε2": 19}, "interband_ε2": {"0.5 eV": 89, "0.75 eV": 61, "1 eV": 47, "1.25 eV": 37, "1.5 eV": 28, "2 eV": 18, "3 eV": 12, "5 eV": 8.4}, "plasmonic_quality_−ε1/ε2_at_633_nm": 0.25, "colour_CIELAB": {"L*": 79, "a*": 3, "b*": 3, "C*": 4}, "sunlight_absorbed_by_an_opaque_piece_percent": 39, "daylight_through_a_10_nm_film_percent": 26, "width_of_hyperbolic_range_eV": 0.0, "absorption_of_a_small_sphere_in_water_um2_per_um3": {"400 to 700 nm": 17, "700 to 1350 nm": 4.6}, "mean_interband_ε2_from_800_to_2500_nm": 49}, "structure": {"cell": {"a": 9.548, "c": 4.405}, "sites": [["Mg", "2a", 0, 0, 0], ["Hf", "8h", 0.3296, 0.3296, 0], ["Hf", "8i", 0.3368, 0, 0]], "relaxed_in": "r²SCAN", "starting_structure": "a calculated one from the Alexandria database"}, "ground_state": {"method": "r²SCAN", "program": "dft", "energy_above_hull_meV_per_atom": 72, "magnetic_order": "none"}, "notes_on_the_results": {"notes": ["The free electrons' plasma energy is 2.67 eV (2.8 across c and 2.3 along c). The plasmon is given for light polarised across c, where the crystal conducts best. That polarisation's ε₁ first rises through zero at 9.14 eV, but with an ε₂ of 3.6 that is too damped to count as a plasmon. With such a loss a zero counts only if its width is under a fifth of its energy, and this one's width is 4.93 eV. The lowest zero that is sharp, or has little loss, is the plasmon at 16.50 eV.", "For light polarised across c, the ε₂ of the transitions between bands is already over 1 at 0.3 eV, the lowest energy that is looked at, so no onset is given. A clear window, in which it stays under 1 just above the plasmon, is looked for only where the plasmon lies under 5 eV.", "At 633 nm, by axis, ε is −7.3 + 18i across c and 0.49 + 20i along c. Depending on the polarisation, it reflects 61% across c and 54% along c, a contrast of 7 points.", "The absorption of a small sphere of it in water has no strong, clear peak between 0.5 and 5 eV, but rises to 63 μm² per μm³ by 5 eV. The sphere's plasmon needs ε₁ near −3.5 and a small ε₂.", "From 3.25 eV to 3.56 eV, ε₁ is negative for one polarisation and positive for another, and that is the widest of several such stretches. But to count as hyperbolic it has to be larger in size than ε₂ in both, and no such range is 0.05 eV wide. Within that stretch it comes nearest at 3.40 eV, where ε is −1.3 + 12i across c and 0.99 + 12i along c."]}, "run_times": {"this_property": ["r²SCAN single point with independent-particle optics (9 atoms, 320 k-points, 80-point k-mesh for the optics, 208 bands, k·p interpolation between the k-points): 3.0 min on 4 vCPUs (Intel Xeon)."]}}